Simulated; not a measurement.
{"formula": "Sr2InSbSe5", "space_group": "Cmc2_1", "property": "band gap", "method": {"name": "HSE06, without phonons or spin–orbit coupling, but for the values that name the coupling", "program": "dft", "known_error": "In our tests on 150 semiconductors to which it gave 1 to 4 eV, HSE06 missed the measured gap by 0.3 eV on average, and was up to about 1 eV too narrow in ionic ones."}, "notes": ["HSE06's band edges were sought on its k-mesh, at points where the ground state's bands lie at or near their edges, and where its own levels pointed to a narrower gap. So a place that symmetry doesn't fix is usually taken from those bands, and is only rough.", "The change that spin–orbit coupling makes to the gap is from HSE06 made self-consistent with it.", "Coordinates of k are in the reciprocal axes of the conventional cell."], "structure": {"cell": {"a": 4.192, "b": 18.493, "c": 12.849}, "sites": [["Sr", "4a", 0, 0.1113, 0], ["Sr", "4a", 0, 0.1285, 0.3738], ["In", "4a", 0, 0.4405, 0.2381], ["Sb", "4a", 0, 0.2181, 0.6616], ["Se", "4a", 0, 0.0445, 0.621], ["Se", "4a", 0, 0.2807, 0.0143], ["Se", "4a", 0, 0.3099, 0.3237], ["Se", "4a", 0, 0.3593, 0.6838], ["Se", "4a", 0, 0.4949, 0.9125]], "relaxed_in": "r²SCAN+rVV10", "starting_structure": "a calculated one from the Alexandria database"}, "values": {"band_gap_eV": 1.48, "gap_type": "indirect", "valence_top_at": "near k = (0.24, 1, 0)", "conduction_bottom_at": "Γ", "least_direct_gap_eV": 1.94, "least_direct_gap_at": "Γ", "band_gap_with_spin_orbit_eV": 1.45, "least_direct_gap_with_spin_orbit_eV": 1.89}, "ground_state": {"method": "r²SCAN+rVV10", "program": "dft", "energy_above_hull_meV_per_atom": 7, "band_gap_eV": 1.14, "band_gap_with_spin_orbit_eV": 1.12, "magnetic_order": "none"}, "run_times": {"this_property": ["HSE06 single point with band energies (18 atoms, 60 k-points, bands at 4 k-points): 56 s on 32 vCPUs (AMD EPYC).", "HSE06 single point with band energies (18 atoms, 10 k-points, bands at 1 k-point): 25 s on 16 vCPUs (AMD EPYC).", "HSE06+SOC single point with band energies (18 atoms, 10 k-points, bands at 1 k-point): 88 s on 32 vCPUs (AMD EPYC).", "Together these used 83 vCPU-minutes."]}}